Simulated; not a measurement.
{"formula": "WMoS4", "space_group": "P-6m2", "property": "point defect", "of": {"defect": "W on Mo's site"}, "method": {"name": "r²SCAN+rVV10 supercell at one k-point, searched from several starting structures in PBEsol, corrected for its size, and set against HSE06's band edges", "program": "VASP 6.6.1, with our DFT code for the band edges and the permittivity, and pydefect 0.10.1 for the correction", "known_error": "This sort of defect wasn't checked systematically, but donors' levels deeper than 0.1 eV were 0.4 eV from measured ones on average, and anion vacancies' 0.6 eV; formation energies were 0.5 eV off for Schottky and Frenkel pairs, nearly all in halides, and a like calculation of neutral oxygen vacancies was 0.8 eV off."}, "notes": ["Charges from +2 to −2 were calculated, in a supercell of 54 atoms whose images lie 9.5 Å apart. There, at one mean-value k-point, away from Γ, VASP relaxed 13 defect structures with PBEsol, and then, with r²SCAN+rVV10, the best at each charge that the defect held. A relaxation stops, often at its first step in the second functional, once it is predicted to gain under 4 meV more in the first or 8 meV in the second, and that gain is counted. One that runs out of steps may have up to 50 meV left. The size correction (after Kumagai and Oba) uses a static permittivity of 5.6 to 14.1 by axis.", "Where W has a partly filled d or f shell, its levels are less sure, since r²SCAN misplaces such a shell.", "An electron that might trap itself beside it wasn't sought. Only the nearest neighbours are listed, so longer bonds may be left out."], "caution": "The crystal's structure or ground state is in some doubt; see the notes after the results.", "structure": {"cell": {"a": 3.171, "c": 12.464}, "sites": [["W", "1a", 0, 0, 0], ["Mo", "1d", "1/3", "2/3", 0.5], ["S", "2g", 0, 0, 0.3751], ["S", "2h", "1/3", "2/3", 0.1253]], "relaxed_in": "r²SCAN+rVV10", "starting_structure": "a calculated one from the Alexandria database"}, "values": {"host_band_gap_eV": 1.37, "stable_charges": [0], "transition_levels": [], "formation_energy_with_fermi_level_at_valence_band_top_eV": {"0": 0.03}, "formation_energy_with_fermi_level_in_mid_gap_eV": 0.03, "growth_for_these_energies": {"favours_the_defect": "most", "chemical_potentials_from_elements_at_0_K_eV": {"W": 0.0, "Mo": -0.23}, "in_equilibrium_with": ["solid WS₂ from the Materials Project"]}}, "ground_state": {"method": "r²SCAN+rVV10", "program": "our DFT code", "energy_above_hull_meV_per_atom": 0, "magnetic_order": "none"}, "notes_on_the_results": {"notes": ["Aligned by the mean electrostatic potential, HSE06's valence-band top lies 0.25 eV below r²SCAN+rVV10's, and its conduction-band bottom 0.09 eV above r²SCAN+rVV10's, whose gap is 1.02 eV with the supercell's settings. These values leave out spin–orbit coupling, which narrows the ground state's gap by 0.02 eV. Unless it is said below, a deep level stays put while those edges move, so its depth changes by that edge's shift.", "The defect is neutral at every Fermi level, with no level in the gap.", "At a charge of 0, it has 6 S at 2.40 Å, where Mo had 6 S at 2.40 Å.", "The remaining notes are on the crystal's structure and ground state.", "The crystal's relaxation began in space group P3m1 with 6 atoms in the primitive cell, and ended within 0.03 Å of the higher symmetry of space group P-6m2.", "At its size, the gap in r²SCAN+rVV10 is typically 20 to 40% too narrow, by our tests, and can be under half the real one."]}, "run_times": {"this_property": ["Our DFT code, r²SCAN single point, 2 runs (6 atoms): 5 s (98 k-points) and 8 s (432 k-points) on 4 vCPUs (AMD EPYC).", "Our DFT code, r²SCAN single point with band energies, 3 runs (6 atoms, 225 k-points): from 5 s (bands at 17 k-points) to 13 s (bands at 179 k-points) on 4 vCPUs (AMD EPYC), summing to 24 s.", "Our DFT code, HSE06 single point with band energies (6 atoms, 225 k-points, bands at 1 k-point): 37 s on 16 vCPUs (AMD EPYC).", "Our DFT code, HSE06 single point (6 atoms, 225 k-points): 27 s on 16 vCPUs (AMD EPYC).", "Our DFT code, r²SCAN DFPT Γ-point phonons, permittivity and Born charges with their ground state (6 atoms, 225 k-points, 4,704-point non-uniform k-mesh for the field's response in a reduced basis): 7.6 min on 16 vCPUs (AMD EPYC).", "pydefect, finite-size charge corrections, 12 runs: 2 to 3 s each on 4 vCPUs (AMD EPYC), summing to 26 s.", "Its runs, timed or not, include those on the perfect crystal, and any on an element, but not those behind its hull of competing phases."]}}